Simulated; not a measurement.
{"formula": "Pb2V2O5(SeO3)2", "space_group": "P-1", "property": "the paramagnet's gap, local moments and mass enhancement, from its d electrons' repulsion", "method": {"name": "DFT+DMFT, starting from the crystal as relaxed in r²SCAN", "program": "w2dynamics 1.1.5; Quantum ESPRESSO 7.5; TRIQS 4.0.2", "settings": {"double_counting": "following", "bands": "pbesol", "kelvin": 600, "anion_u": true}, "run_in": "PBEsol+DMFT at 600 K", "by_quantity": ["band gap: PBEsol+DMFT at 600 K, paramagnetic"], "in_general": "Dynamical mean-field theory solves open d shells' density–density repulsion by quantum Monte Carlo, without magnetic order, spin–orbit coupling or correlations between atoms. It starts from DFT, with a fixed U lowering anions' p levels. U is from linear response (±0.5 eV), and J 70% of the atom's. Gaps are mostly within 1 eV of measurement (Fe₂O₃'s is nearly doubled), γ within about threefold. Some Mott insulators stay metallic. This calculation starts from PBEsol's bands. In our tests its gaps on r²SCAN's and PBEsol's bands differed by up to about 0.8 eV, either way. On r²SCAN's its γ was lower in 9 of 10 metals, typically by 15%, and so further below measurement in 8. On r²SCAN's bands over a third of the high-spin oxides of Mn, Fe and Co didn't settle, and so got no values. On PBEsol's, the fluoride MnF₂'s gap is 2 to 4 eV too narrow. Quantum ESPRESSO gives the bands and U. TRIQS gives the orbitals and lattice sums, and w2dynamics the Monte Carlo, which TRIQS repeats. Our own scripts run the loop, fit the self-energy, and derive gaps, masses and γ.", "caveats": ["A broad band may give none, though it holds many states. The gap is found from a self-energy that is continued from imaginary frequencies, so gaps that differ by under about 0.4 eV may differ only by noise.", "Hund's coupling, the double counting and the use of a U on anions were chosen here to suit measured gaps, masses and heat capacities, perhaps including this crystal's."]}, "structure": {"cell": {"a": 6.864, "b": 7.191, "c": 9.865, "alpha": 96.62, "beta": 93.55, "gamma": 95.54}, "sites": [["Pb", "2i", 0.1308, 0.4494, 0.2516], ["Pb", "2i", 0.1761, 0.1435, 0.8937], ["V", "2i", 0.333, 0.9433, 0.2474], ["V", "2i", 0.3403, 0.8387, 0.5507], ["Se", "2i", 0.3347, 0.661, 0.9525], ["Se", "2i", 0.3407, 0.4032, 0.5993], ["O", "2i", 0.119, 0.75, 0.9224], ["O", "2i", 0.1204, 0.7327, 0.532], ["O", "2i", 0.1345, 0.7827, 0.2253], ["O", "2i", 0.23, 0.3945, 0.7458], ["O", "2i", 0.2575, 0.1216, 0.1764], ["O", "2i", 0.2659, 0.471, 0.0364], ["O", "2i", 0.3328, 0.0226, 0.4328], ["O", "2i", 0.3666, 0.9745, 0.7078], ["O", "2i", 0.4472, 0.7008, 0.3709], ["O", "2i", 0.4512, 0.819, 0.0893], ["O", "2i", 0.4609, 0.6306, 0.6261]], "relaxed_in": "r²SCAN", "starting_structure": "a measured one from the Crystallography Open Database"}, "values": {"paramagnet's_state_by_DMFT_(insulator_semimetal_bad_metal_damped_metal_or_Fermi_liquid)": "insulator", "paramagnet's_gap_by_DMFT_in_eV": 2.2, "magnetic_ions'_share_of_the_states_at_the_poorer_edge_of_the_gap_by_DMFT_taken_as_0_if_there_is_no_gap_or_a_wide_band_sets_it_in_%": 0, "mass_enhancement_by_DMFT": null, "electronic_heat_capacity_coefficient_γ_by_DMFT_per_formula_unit_in_mJ/(mol_K²)": null, "paramagnet's_largest_lasting_local_moment_along_one_axis_by_DMFT_in_μB": 0.0, "largest_instantaneous_local_moment_along_one_axis_by_DMFT_in_μB": 1.48}, "notes_on_the_results": {"notes": ["DFT+DMFT of the paramagnet at 600 K, by w2dynamics and TRIQS on Quantum ESPRESSO's PBEsol bands without spin. A fixed U, from linear response in other compounds, acts on the p shells: 8 eV on O and 3 eV on Se. The d shells have U from linear response and J at 70% of the free atom's: 5.6 and 0.64 eV for V1; 5.6 and 0.64 eV for V2.", "The paramagnet is an insulator, with a gap of 2.2 eV, where the bands have a gap of 2.2 eV. In their nearest 0.5 eV, the main bodies of states are 3% V1 d and 1% V2 d on the filled side and 28% V1 d and 47% V2 d on the empty one.", "V1's d shell holds 2.58 electrons with its share of the bonds (2.80 in the bands), and that number fluctuates by ±1.00. Electrons in each orbital, lowest level first: 0.45; 0.50; 0.51; 0.55; 0.57.", "V1's moment is 1.48 μB at any instant, as a root mean square along one axis, and 0.01 μB of that lasts rather than being screened. Its d states peak at about −4.6, +1.7 and +3.9 eV from the middle of the gap.", "V2's d shell holds 2.58 electrons with its share of the bonds (2.80 in the bands), and that number fluctuates by ±1.00. Electrons in each orbital: 0.42; 0.53; 0.51; 0.56; 0.57.", "V2's moment is 1.47 μB at any instant, as a root mean square along one axis, and 0.04 μB of that lasts rather than being screened. Its d states peak at about −4.4, +1.6 and +3.9 eV from the middle of the gap. Peaks that lie over 1 eV away are rough, and may merge. A broad band may give none, though it holds many states. The gap is found from a self-energy that is continued from imaginary frequencies, so gaps that differ by under about 0.4 eV may differ only by noise."]}, "run_times": {"this_calculation": ["Quantum ESPRESSO, DFPT@PBEsol linear-response Hubbard U with its ground state, 2 runs (34 atoms, coarse k- and q-meshes): 11 min (1 perturbed atom) and 19 min (2 perturbed atoms) on 16 vCPUs (AMD EPYC)."]}}